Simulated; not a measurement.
{"formula": "MnO", "space_group": "P6_3mc", "property": "electric field gradients and quadrupole couplings", "method": {"name": "r²SCAN+U (U = 1.7 eV on Mn)", "program": "dft", "known_error": "In our tests on 74 crystals, none a known magnet or with a U, 83 quadrupole couplings lay typically 10% from the measured ones, but small ones can be far off, and in four salts with nearly degenerate d orbitals Fe's Mössbauer splittings were mostly 1.6 to 3 times too large."}, "notes": ["The gradients are for atoms at rest. Vzz is the tensor's principal value of largest size. A coupling is the size of eQVzz/h, for the isotope's tabulated quadrupole moment Q (Stone, IAEA, INDC(NDS)-0833, 2021).", "The gradients are those of the magnetic state, whose order, uneven filling of the orbitals or slight distortion can give a site a gradient or an asymmetry that the structure's symmetry forbids. Where it makes a site's atoms differ, the largest is given. An NQR line leaves out the hyperfine field of that order, which would split it.", "The remaining notes are on the crystal's structure and ground state.", "In our tests on oxides of divalent Mn or Ni, the gap in r²SCAN with a U was mostly too narrow, by up to 1.8 eV.", "r²SCAN+U can choose the wrong magnetic order, or give one to a crystal that really has none."], "caution": "Some of these results are doubtful; see the notes after them.", "structure": {"cell": {"a": 3.363, "c": 5.431}, "sites": [["Mn", "2b", "1/3", "2/3", 0], ["O", "2b", "1/3", "2/3", 0.3781]], "relaxed_in": "r²SCAN+U (U = 1.7 eV on Mn)", "starting_structure": "a measured one from the Crystallography Open Database"}, "values": {"sites": {"Mn": {"Vzz_1e21_V_per_m2": -0.61, "asymmetry": 0.91, "Vzz_axis": "at right angles to c", "isotope": "55Mn", "quadrupole_coupling_size_MHz": 4.88, "highest_NQR_line_MHz": 1.31}, "O": {"Vzz_1e21_V_per_m2": -0.27, "asymmetry": 0.12, "isotope": "17O", "quadrupole_coupling_size_MHz": 0.166, "highest_NQR_line_MHz": 0.05}}}, "ground_state": {"method": "r²SCAN+U", "program": "dft", "energy_above_hull_meV_per_atom": 0, "magnetic_order": "antiferromagnetic"}, "notes_on_the_results": {"notes": ["By Löwdin's projections, Mn's d orbitals hold 5.28 electrons, and dxy + dx²−y² − (dxz + dyz)/2 − dz² is −0.01, with z along the axis of Vzz. These counts move charge from anions to cations, so they compare only between sites with like neighbours, and to about 0.03 electron. A positive imbalance makes Vzz more positive, but uneven p orbitals, which aren't counted, often outweigh it.", "Where the asymmetry is near 1, Vzz's sign and axis say little.", "The remaining notes are on the crystal's structure and ground state.", "The lowest calculated mixture of competing phases rests on the fitted energy of Mn, with which that metal's compounds are usually off by 0.1 eV for each of its atoms, and seldom by over 0.3. Alloys and other metal-rich compounds of Mn are left out in r²SCAN+U, and one of them might lower the mixture.", "In its magnetic order, a distortion strains the crystal by up to 1.5% and shifts atoms by up to 0.06 Å, which is averaged out in the structure that is given."]}, "run_times": {"this_property": ["r²SCAN+U single point with electric field gradients (8 atoms, 504 k-points, spin-polarised): 80 s on 4 vCPUs (AMD EPYC).", "r²SCAN+U single point (8 atoms, 504 k-points, spin-polarised): 85 s on 4 vCPUs (AMD EPYC).", "Together these used 11 vCPU-minutes."]}}